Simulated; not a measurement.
{"formula": "Sr2Ag2IrO6", "space_group": "C2/m", "property": "effective masses", "method": {"name": "r²SCAN without spin–orbit coupling or phonons, as the bare bands' conductivity masses, averaged over each edge's carriers at 300 K", "program": "The DFT code and BoltzTraP2 26.3.1"}, "notes": ["A carrier's mass is the harmonic mean over directions.", "The distance to the next band is the least at one k-point, among the states within 0.1 eV of the edge.", "Spin–orbit coupling on its heavy atoms can change the masses markedly.", "The moments are held in their order, which a real crystal may have lost at 300 K. Another order, even of nearly the same energy, can halve or double a heavy mass.", "The remaining notes are on the crystal's structure and ground state.", "The magnetic orders were compared without spin–orbit coupling, which is strong on Ir, and can change which is lowest.", "r²SCAN can choose the wrong magnetic order, or give one to a crystal that really has none."], "caution": "Some of these results are doubtful; see the notes after them.", "values": {"electron_mass_mₑ": 7.8, "electron_masses_by_direction_mₑ": {"at 20° from c": 6.9, "along b": 8.2, "at 20° from the normal to the bc plane": 8.4}, "electron_density_of_states_mass_mₑ": 4.8, "effective_density_of_conduction_states_at_300_K_per_cm3": 2.6e+20, "distance_to_the_next_conduction_band_of_its_spin_eV": 0.34, "hole_mass_mₑ": 2.1, "hole_masses_by_direction_mₑ": {"at 7° from [101]": 1.6, "along b": 2.1, "at 6° from [10−1]": 3.1}, "hole_density_of_states_mass_mₑ": 2.2, "effective_density_of_valence_states_at_300_K_per_cm3": 8.2e+19, "distance_to_the_next_valence_band_of_its_spin_eV": 0.28}, "structure": {"cell": {"a": 6.068, "b": 10.602, "c": 6.169, "beta": 94.2}, "sites": [["Ag", "4g", 0, 0.1373, 0], ["Sr", "4h", 0, 0.335, 0.5], ["Ir", "2c", 0, 0, 0.5], ["O", "4i", 0.2745, 0, 0.6667], ["O", "8j", 0.1184, 0.1361, 0.3233]], "relaxed_in": "r²SCAN", "starting_structure": "a calculated one from the Alexandria database"}, "ground_state": {"method": "r²SCAN", "program": "dft", "energy_above_hull_meV_per_atom": 102, "magnetic_order": "antiferromagnetic"}, "notes_on_the_results": {"notes": ["The gap of these bands, 0.44 eV, is well under HSE06's, 1.39, but HSE06 can overstate the gaps of such compounds, so either may be the nearer.", "The real crystal may be a metal, without these band edges.", "The magnetic cell is twice as large as the crystal's primitive cell. That folds the bands, so the next band can be the same one, brought from another wavevector.", "The remaining notes are on the crystal's structure and ground state.", "Without a U, the gap in r²SCAN of a compound with moments on an open d shell can be several times too narrow."], "on_the_method": {"known_error": "We have no test on magnets or on bands as narrow as its electrons', whose masses depend strongly on the functional, and whose real carriers often hop as small polarons."}}, "run_times": {"this_property": ["r²SCAN single point with band energies, 4 runs (22 atoms, 256 k-points, spin-polarised): from 61 s (bands at 44 k-points) to 2.2 min (bands at 320 k-points) on 16 vCPUs (AMD EPYC), summing to 6.4 min.", "BoltzTraP2, band interpolation and Boltzmann transport (22 atoms, 12 bands, 210 irreducible k-points): 5 s on 4 vCPUs (AMD EPYC).", "Together these used 1.7 vCPU-hours."]}}